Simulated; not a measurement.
{"formula": "La2Ir4Sn3Sb", "space_group": "P-4m2", "property": "relaxed structure and formation energy", "method": {"name": "r²SCAN", "program": "our DFT code", "known_error": "On alloys and other crystals with few anions or none in our tests, it missed measured formation enthalpies by 0.05 eV per atom and volumes by 1.5% on average. Its competing phases and elements may have used any of our builds. Put on one zero, their energies agreed within 0.13 meV per atom in nine of ten, but about one magnetic run in fifty ended in another state."}, "notes": ["A learned potential took the relaxation's first steps, and DFT finished it. No distortion of lower symmetry was looked for, except any that an order of spins or orbitals brings, so the crystal may be unstable against one.", "The values with spin–orbit coupling rest on a further run, with no atom moved. All the others leave it out. In our tests on six compounds, our DFT code and VASP differed by 0.01 eV per atom on average in the coupling's effect on the formation energy.", "The hull is built from a list of measured and predicted phases of these elements, in the same method. Most of those were relaxed by a learned potential and then loosely by DFT, which in a few left the potential's cell as it was.", "In our tests the cohesive energies of 22 transition metals missed by 0.4 eV per atom on average, and a compound carries its elements' errors in proportion.", "The states at the Fermi level are averaged over about 0.1 eV.", "A label such as Ir1 counts that element's sites, in the structure's order.", "Our list of phases has no other structure of this formula, so none was compared.", "r²SCAN puts grey tin, the reference for Sn, about 0.1 eV per atom too far below white tin, the metal (against the real difference in Mehl et al., arXiv:2010.07168). So a metal's formation energy can be about 0.1 eV too high for each Sn atom, as our fit to measured intermetallics also finds, with a wide scatter. That changes its energy above the hull only where elemental Sn is a competing phase."], "values": {"formation_energy_eV_per_atom": -0.7, "energy_above_hull_meV_per_atom": 8, "cohesive_energy_eV_per_atom": 5.57, "band_gap_eV": 0.0, "states_at_fermi_level_per_eV_per_atom": 0.38, "unenhanced_sommerfeld_coefficient_mJ_per_K2_per_mol_of_atoms": 0.9, "density_g_per_cm3": 11.54, "volume_Å3_per_atom": 21.93, "magnetic_order": "none", "formation_energy_with_spin_orbit_eV_per_atom": -0.683, "band_gap_with_spin_orbit_eV": 0.0, "states_at_fermi_level_with_spin_orbit_per_eV_per_atom": 0.4, "dimensions_of_bonding": 3, "is_polar": false, "nearest_neighbours_Å": {"Ir–Sn": 2.61, "Ir–Sb": 2.64, "La–Sn": 3.45}, "neighbours": {"La": "6 Sn (4 at 3.45 and 2 at 3.51 Å), 8 Ir (4 at 3.46 and 4 at 3.51 Å) and 2 Sb at 3.51 Å [1 more Sn at 4.08 Å]", "Ir1 and Ir2": "4 Sn at 2.66 Å, 4 Ir at 3.20 Å and 4 La at 3.51 Å", "Ir3": "3 Sn (1 at 2.61 and 2 at 2.64 Å), 2 Sb at 2.64 Å and 4 La at 3.46 Å", "Sn1": "4 Ir at 2.64 Å, 4 Sb at 3.20 Å and 4 La at 3.51 Å [distorted cuboctahedron]", "Sn2": "5 Ir (1 at 2.61 and 4 at 2.66 Å) and 4 La at 3.45 Å [1 more La at 4.08 Å]", "Sb": "4 Ir at 2.64 Å, 4 Sn at 3.20 Å and 4 La at 3.51 Å [distorted cuboctahedron]"}, "lowest_mixture_of_other_formulas": [{"formula": "LaIr2Sn2", "space_group": "P4/nmm", "share_of_atoms": 0.5, "formation_energy_eV_per_atom": -0.68, "structure_is_by_analogy": true}, {"formula": "LaIr2SnSb", "space_group": "P4/nmm", "share_of_atoms": 0.5, "formation_energy_eV_per_atom": -0.736, "structure_is_by_analogy": true}], "energy_above_that_mixture_meV_per_atom": 8}, "structure": {"cell": {"a": 4.523, "c": 10.721}, "sites": [["La", "2g", 0, 0.5, 0.25], ["Ir", "1a", 0, 0, 0], ["Ir", "1b", 0.5, 0.5, 0], ["Ir", "2g", 0, 0.5, 0.6268], ["Sn", "1c", 0.5, 0.5, 0.5], ["Sn", "2g", 0, 0.5, 0.8698], ["Sb", "1d", 0, 0, 0.5]], "relaxed_in": "r²SCAN", "before_relaxation": {"source": "a calculated one from the Alexandria database", "space_group": "P-4m2", "cell": {"a": 4.537, "c": 10.825}, "sites": [["La", "2g", 0, 0.5, 0.2498], ["Ir", "1a", 0, 0, 0], ["Ir", "1b", 0.5, 0.5, 0], ["Ir", "2g", 0, 0.5, 0.628], ["Sn", "1c", 0.5, 0.5, 0.5], ["Sn", "2g", 0, 0.5, 0.8694], ["Sb", "1d", 0, 0, 0.5]]}}, "notes_on_the_results": {"notes": ["The formation energy is relative to double hcp La, fcc Ir, grey Sn and rhombohedral Sb.", "No lower state came from starting with parallel spins."]}, "run_times": {"relaxation_and_ground_state": ["The learned potential PET-MAD, first guess at the structure, which DFT may not use (10 atoms): 16 s on 4 vCPUs (AMD EPYC).", "Our DFT code, r²SCAN single point, 5 runs (10 atoms): from 14 s (144 k-points, light settings) to 32 s (384 k-points) on 4 vCPUs (AMD EPYC), summing to 1.7 min.", "Our DFT code, r²SCAN relaxation, 2 runs (10 atoms): 14 s (192 k-points, 6 steps) and 17 s (384 k-points, 4 steps) on 16 vCPUs (AMD EPYC).", "Our DFT code, r²SCAN single point with band energies (10 atoms, 196 k-points, bands at 121 k-points): 17 s on 16 vCPUs (AMD EPYC).", "Our DFT code, r²SCAN single point with density of states (10 atoms, 147 k-points, 1,176-point k-mesh for the density of states): 14 s on 16 vCPUs (AMD EPYC).", "Our DFT code, r²SCAN+SOC single point with density of states (10 atoms, 147 k-points, 1,176-point k-mesh for the density of states): 45 s on 16 vCPUs (AMD EPYC).", "Together these used 36 vCPU-minutes."]}}